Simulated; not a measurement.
{"property": "capture of carriers at a defect's level", "host": "Hf₀.₅Zr₀.₅O₂ in hafnia's polar orthorhombic form, with Hf and Zr in alternate (001) planes", "formula": "HfZrO4", "space_group": "Pc", "defect": "Sc on a site of Hf next to an interstitial H", "symbol": "Sc_Hf–H_i", "level": "(0/-1)", "series": ["Capture at the levels of Sc_Hf–H_i in Hf₀.₅Zr₀.₅O₂ in hafnia's polar orthorhombic form, with Hf and Zr in alternate (001) planes", "Capture at the (0/-1) level of Sc_Hf in Hf₀.₅Zr₀.₅O₂ in hafnia's polar orthorhombic form, with Hf and Zr in alternate (001) planes, alone and with a neighbouring defect", "Capture at the (0/-1) level of H_i in Hf₀.₅Zr₀.₅O₂ in hafnia's polar orthorhombic form, with Hf and Zr in alternate (001) planes, alone and with a neighbouring defect"], "method": "Every value is calculated by DFT, and not measured, in our plane-wave PAW DFT code. Each is under its method's name: the screened hybrid HSE06; DD-r²SCAN, which is r²SCAN with a share of 1/ε∞ = 0.205 of unscreened exact exchange; the middle-range hybrid HISS; or plain r²SCAN, whose gap is too narrow. The cell has 144 sites, on r²SCAN's lattice, with one mean-value k-point and smooth cutoffs centred on 510 eV (HSE06 and HISS) and 540 eV (DD-r²SCAN and r²SCAN). Each charge's start came from a search of many sites, shapes and spins in r²SCAN and HSE06, on an earlier build. HSE06 relaxed those starts. To find two states that a downhill path joins, one charge's structure is then given the other charge and relaxed. Each method relaxed both states at those spins, and followed each along the line through the minima, with closed shells kept unpolarised. Lower electronic states were searched for at both minima's structures, and not at the other points. The points take a looser SCF tolerance than the default, which moved a test's energy by under 0.2 meV. Where the carrier leaves its orbital on the defect, the difference of the two curves is extended as a straight line. Levels have Kumagai and Oba's correction (Phys. Rev. B 89, 195205), and count from that method's own band edges. The ions beyond the cell are added, as a second vibration that a point charge displaces, to the relaxation energies, Huang–Rhys factors, light, barriers and cross-sections. Cross-sections follow Alkauskas, Yan and Van de Walle (Phys. Rev. B 90, 075202), on each method's anharmonic curves. All take HSE06's electron–phonon coupling with the bands within 26 meV of the edge, uncorrected for the cell's charge, and a point charge's Sommerfeld factor at HSE06's harmonic mean mass. That analysis is by our own code. There is no spin–orbit coupling, dispersion term, vibrational entropy or narrowing of the gap by vibrations.", "lab_check": {"result": "This kind missed most of the marks that were set before it was compared with measurements. Only its levels passed. The figures are HSE06's, mostly for Si, Ge and GaN, and no gate oxide or silicon nitride was checked.", "levels": "Passed in HSE06 and DD-r²SCAN, and missed in the other two. 55 of 57 were found, and missed by 0.13 eV on average (10% of the gap), and by up to 0.67. DD-r²SCAN's missed by 0.13, HISS's by 0.18 and r²SCAN's by 0.28. Differences within a host missed by 0.14 eV, which is 90% of their mean size, though those over 0.2 eV had the right sign in 93% of pairs. The only three in oxides (Ga₂O₃ and ZnO) were all about 0.4 eV too shallow (34 to 71% of their depth). HSE06's gaps of GaN and AlN are 8% too narrow, and the other hybrids' 5 to 16% too wide. Oxides' gaps may be further off.", "relaxation_energies": "Missed. 20 were too large by 0.17 eV on average (53% of the measured mean), as an offset and not a factor, and the other hybrids' were larger still. In GaN about 0.07 eV of that comes from how the measured ones are defined. Changes within a host were good to 28%, and those over 0.1 eV had the right sign in 96% of pairs. Ten phonon energies were 37% too low, largely as they leave out the ions beyond the cell.", "light": "Missed. All 16 energies were too low, by 0.45 eV on average (17%; DD-r²SCAN's missed by 12% and HISS's by 11%) and by up to 1.3 in ZnO, though changes over 0.2 eV within a host all had the right sign. Ten widths in GaN were within 11% on average, but their order was unreliable.", "cross_sections": "Missed badly. 30 of 44 got a value. The 16 that release under three times their relaxation energy were off by a median factor of 10, and by up to 10⁵. The other 14 were off by a median factor of about 6,000, and by up to 10¹⁰ or more, nearly all too low, as were all 7 at attractive centres.", "barriers": "Missed. The cross-sections' own had a value for only 11, which missed by 0.02 eV on average, or as much as their size. Of the 16 classical barriers on the curves, 8 were under 0.1 eV, and the rest were 0.12 to 2.3 eV. So a high barrier or a small cross-section here doesn't show that the real capture is slow."}, "known_error": "A random sample, of 69 levels of 25 defects, was repeated in HSE06 in a cell about twice as large, at one k-point. In gaps over 2 eV the levels moved by 0.3% of the gap on average, the relaxation energies by 1.5% of their mean and the barriers by 5% of theirs. In narrower gaps those were 1.3%, 7% and 27%, the last mostly in a few cases. Cross-sections typically moved under twofold, but at worst by over 10⁵ (in Ge). By the later, fuller set of those repeats, about one in nine distances between the minima, and one in seven Huang–Rhys factors, moved by 10% or more. Searching 26 crossings in all coordinates changed their barriers by about 20% of their mean, and lowered 5 by over 0.1 eV. In a small cell, VASP's HSE06 repeated 172 sums of the two relaxation energies to 0.3% of their mean in the wider gaps, and to 0.5% in the narrower. In one more it ended in another electronic state, and was 55% higher. A barrier that rests on an extended curve is rough. Searching 61 defects again, with three times the random moves, found a lower state at 7 of their 183 stable charges (4%).", "definitions": "Q is the mass-weighted distance along the straight line from the higher charge's minimum (x = 0) to the lower's (x = 1). A charge's relaxation energy is its energy at the other's structure above its own minimum. Its phonon energy is from the cell's curvature along Q about that minimum, and its Huang–Rhys factor counts the phonons in its relaxation. A barrier on the curves is the least classical energy at which the two states meet, with the carrier at its band's edge. Tunnelling or a crossing off the line can make a real activation energy far lower, and a repulsive centre's field adds to it. Marcus's is (released − λ)²/4λ, for the mean relaxation energy λ, where the two are within twofold. A capture is inverted if it releases more than the final charge's relaxation energy. Light's energies are vertical ones, between the level and that band's edge. They're given where they lie in the gap and both charges keep the carrier on the defect, and don't show that it glows. A width is at half height, for a Gaussian. It takes one vibration along the line for all those in the cell, and so is narrower than they would give wherever soft and stiff ones both take part. A cross-section is for direct capture by many phonons alone, into one final structure, and is the coefficient over √(3kT/m), with the density-of-states mass. It leaves out capture through excited or hydrogen-like states, other vibrations, Auger capture and light, so a real one can be far larger. The carrier is taken to be in its band, though many oxides trap holes by themselves. A host's atom between the sites, with an empty site beside it, has sometimes just swung aside by about 1 Å, with its bonds whole. A small v is a vacancy.", "notes_with_values_in_HSE06_unless_they_name_another_method": ["In this host HSE06 traps a hole with no defect, about 0.35 eV from its band's edge. So a defect binds one only by as much as its level is deeper than that.", "Some of these results are doubtful; see the notes after them."], "band_gap_eV": {"HSE06": 5.62, "DD-r²SCAN": 6.33, "HISS": 6.49, "r²SCAN": 4.47}, "level_above_valence_band_eV": {"HSE06": 5.43, "DD-r²SCAN": 5.83, "HISS": 6.17, "r²SCAN": 4.56}, "distance_between_the_minima_u½Å": {"HSE06": 1.89, "DD-r²SCAN": 1.9, "HISS": 1.72, "r²SCAN": 1.77}, "longest_move_of_an_atom_Å": {"HSE06": 0.35, "DD-r²SCAN": 0.38, "HISS": 0.33, "r²SCAN": 0.38}, "part_of_each_relaxation_energy_from_ions_beyond_the_cell_eV": 0.29, "states": [{"charge": 0, "net_spin_μB": 0, "structure_in_HSE06": "One H lies between the sites, with 1 O at 0.97 Å. One Sc lies on a 7-fold site of Hf, with 7 O at 2.09 to 2.29 Å and 1 H at 2.37 Å. Those two atoms are 2.37 Å apart.", "relaxation_energy_eV": {"HSE06": 1.14, "DD-r²SCAN": 1.22, "HISS": 1.16, "r²SCAN": 1.05}, "phonon_energy_meV": {"HSE06": 46, "DD-r²SCAN": 48, "HISS": 51, "r²SCAN": 46}, "Huang_Rhys_factor": {"HSE06": 22.0, "DD-r²SCAN": 23.0, "HISS": 20.0, "r²SCAN": 20.0}}, {"charge": -1, "net_spin_μB": 1, "structure_in_HSE06": "One H lies between the sites, with 1 O at 1.00 Å. One Sc lies on a 7-fold site of Hf, with 7 O at 2.10 to 2.32 Å and 1 H at 2.36 Å. Those two atoms are 2.36 Å apart.", "relaxation_is_a_rough_one_from_an_extended_curve_in": "HSE06, DD-r²SCAN, HISS and r²SCAN", "relaxation_energy_eV": {"HSE06": 0.82, "DD-r²SCAN": 0.94, "HISS": 0.96, "r²SCAN": 0.86}, "phonon_energy_meV": {"HSE06": 41, "DD-r²SCAN": 45, "HISS": 47, "r²SCAN": 37}, "Huang_Rhys_factor": {"HSE06": 17.0, "DD-r²SCAN": 18.0, "HISS": 18.0, "r²SCAN": 19.0}}], "electron_capture": {"reaction": "Sc_Hf–H_i(0) + e⁻ → Sc_Hf–H_i(-1)", "centre": "neutral", "energy_released_eV": {"HSE06": 0.19, "DD-r²SCAN": 0.5, "HISS": 0.32, "r²SCAN": -0.09}, "barrier_rests_on_an_extended_curve_in": "HSE06, DD-r²SCAN, HISS and r²SCAN", "barrier_on_the_curves_eV": {"DD-r²SCAN": 0.06}, "Marcus's_barrier_eV": {"HSE06": 0.16, "DD-r²SCAN": 0.08, "HISS": 0.13, "r²SCAN": 0.29}, "absorbed_light_that_frees_the_carrier_eV": {"HSE06": 1.33, "DD-r²SCAN": 1.72, "HISS": 1.48, "r²SCAN": 0.96}, "direct_multiphonon_cross_section_at_300_K_cm²": {"HSE06": 3.4e-16, "DD-r²SCAN": 7.4e-15, "HISS": 6.6e-16, "r²SCAN": 1.1e-18}, "its_range_among_the_hybrids_in_decades": 1.3, "in_HSE06": {"coupling_eV_per_u½Å": 0.07, "coupling_taken_at": "Sc_Hf–H_i(-1)", "Sommerfeld_factor_at_300_K": 1.0, "coefficient_at_300_K_cm³_per_s": 2.9e-09, "cross_section_cm²": {"150 K": 9e-17, "450 K": 7.8e-16}, "its_activation_energy_near_300_K_eV": 0.06}}, "hole_capture": {"reaction": "Sc_Hf–H_i(-1) + h⁺ → Sc_Hf–H_i(0)", "centre": "attractive", "energy_released_eV": {"HSE06": 5.43, "DD-r²SCAN": 5.83, "HISS": 6.17, "r²SCAN": 4.56}, "barrier_rests_on_an_extended_curve_in": "r²SCAN", "barrier_on_the_curves_eV": {"HSE06": "over 2.5", "DD-r²SCAN": "over 2.5", "HISS": "over 2.5"}, "Marcus's_barrier_eV": {"HSE06": "over 2.5", "DD-r²SCAN": "over 2.5", "HISS": "over 2.5", "r²SCAN": "over 2.5"}, "emitted_light_eV": {"HSE06": 4.29, "DD-r²SCAN": 4.61, "HISS": 5.01, "r²SCAN": 3.51}, "its_width_at_0_K_eV": {"HSE06": 0.62, "DD-r²SCAN": 0.64, "HISS": 0.63, "r²SCAN": 0.63}, "doubts_on_the_cross_section": "In HSE06 the capture releases over three times its relaxation energy, where one vibration gives far too little, and other routes usually take over. The coupling along the line is very weak, as it is where symmetry forbids it, so other vibrations, or a band just past the edge, may carry the capture. An attractive centre often captures much faster through its hydrogen-like states.", "direct_multiphonon_cross_section_at_300_K_cm²": {"HSE06": "under 1e-24", "DD-r²SCAN": "under 1e-24", "HISS": "under 1e-24", "r²SCAN": "under 1e-24"}, "in_HSE06": {"coupling_eV_per_u½Å": 0.0015, "coupling_taken_at": "Sc_Hf–H_i(-1)", "Sommerfeld_factor_at_300_K": 9.0}}, "agreement_between_methods": {"the_level_lies": {"in the gap's upper half": "HSE06, DD-r²SCAN and HISS", "outside the gap": "r²SCAN"}, "the_lower_barrier_on_the_curves_is": {"the electron's": "HSE06, DD-r²SCAN, HISS and r²SCAN"}, "the_electron's_capture_is": {"not inverted": "HSE06, DD-r²SCAN, HISS and r²SCAN"}, "the_hole's_capture_is": {"inverted": "HSE06, DD-r²SCAN, HISS and r²SCAN"}, "range_of_λ_among_the_hybrids_as_percent_of_its_mean": 9}, "atoms_in_HSE06": {"orbital_that_takes_the_carrier": "By Löwdin's projections at x = 0.5 and one k-point, which can make like atoms differ, it has 42% on Zr2 (mostly d), 6% on Zr3 (mostly d) and 5% on Zr4 (mostly d), and 10% on the half of the atoms that is furthest from the defect.", "bonds_and_near_distances_that_change_most_Å_from_0_to_-1": ["Hf1–H1 2.719 → 2.428", "Zr1–H1 2.436 → 2.605", "Zr5–O11 2.301 → 2.140", "Zr2–O12 2.135 → 2.230", "Zr1–O1 2.305 → 2.238", "Zr2–O11 2.161 → 2.224"], "columns": "atom | place at x = 0, in Å from the defect's middle | move to x = 1, in Å | moments at x = 0 and 1, in μB | Bader charges likewise", "nearest_atoms": ["H1 | -0.05 1.17 -0.18 | -0.27 -0.02 0.22 | 0.00 0.06 | 0.57 0.46", "Sc1 | 0.05 -1.17 0.18 | 0.02 0.00 0.00 | 0.00 0.01 | 2.18 2.17", "O1 | -0.81 0.69 -0.53 | -0.03 -0.07 -0.09 | 0.00 0.07 | -1.32 -1.33", "O2 | 1.00 2.65 -1.15 | 0.02 0.00 -0.01 | 0.00 0.01 | -1.40 -1.40", "O3 | -1.39 -2.05 1.40 | 0.00 0.00 -0.01 | 0.00 0.00 | -1.38 -1.38", "O4 | 1.10 -2.44 -1.16 | 0.01 -0.01 -0.01 | 0.00 0.00 | -1.39 -1.39", "O5 | 1.26 -2.41 1.41 | 0.00 -0.03 0.00 | 0.00 0.00 | -1.38 -1.38", "O6 | 1.73 0.01 -0.61 | 0.02 -0.02 -0.01 | 0.00 0.00 | -1.38 -1.38", "O7 | 0.53 -0.01 1.96 | 0.02 -0.04 0.00 | 0.00 0.02 | -1.36 -1.37", "O8 | -1.59 -2.02 -1.17 | -0.01 -0.02 -0.01 | 0.00 0.00 | -1.38 -1.38", "Zr1 | -0.32 1.73 -2.53 | 0.01 -0.02 0.03 | 0.00 0.02 | 2.72 2.72", "O9 | 1.25 2.66 1.36 | 0.04 0.07 0.00 | 0.00 0.03 | -1.39 -1.40", "O10 | -1.60 3.01 -1.16 | 0.02 -0.01 0.01 | 0.00 0.01 | -1.39 -1.40", "Hf1 | -2.69 1.72 0.15 | 0.01 0.00 0.02 | 0.00 0.07 | 2.78 2.74", "O11 | -1.38 3.02 1.37 | -0.11 0.17 0.04 | 0.00 0.05 | -1.39 -1.42", "Hf2 | -0.01 4.05 0.12 | 0.00 -0.03 0.01 | 0.00 0.05 | 2.78 2.75", "Zr2 | -0.34 1.65 2.68 | -0.01 0.04 -0.09 | 0.00 0.41 | 2.73 2.42", "Zr3 | 2.27 -1.00 2.65 | -0.02 0.01 0.00 | 0.00 0.02 | 2.74 2.72", "Zr4 | -2.96 -1.01 2.66 | 0.00 0.01 0.00 | 0.00 0.02 | 2.74 2.73", "O12 | -0.91 0.67 4.49 | -0.02 -0.03 -0.02 | 0.00 0.01 | -1.38 -1.38", "Zr5 | -2.97 4.06 2.67 | -0.01 0.01 0.00 | 0.00 0.02 | 2.74 2.73"]}, "curves_in_HSE06": {"columns": "x | Q in u½Å | the cell's energy in eV above its own minimum, of Sc_Hf–H_i(0) | of Sc_Hf–H_i(-1). Brackets mark a point that the curve leaves out, as one charge's electrons are changing their state there or before it, and a dash one that wasn't obtained.", "points": ["-1.53 | -2.90 | 2.580 | (2.718)", "-1.14 | -2.15 | 1.403 | (1.565)", "-0.78 | -1.46 | 0.622 | (0.803)", "-0.41 | -0.77 | 0.160 | (0.355)", "0.00 | 0.00 | 0.000 | (0.199)", "0.25 | 0.47 | 0.054 | (0.208)", "0.50 | 0.94 | 0.211 | 0.132", "0.75 | 1.42 | 0.474 | 0.040", "1.00 | 1.89 | 0.855 | 0.000", "1.49 | 2.81 | 2.000 | 0.205", "1.82 | 3.43 | 3.101 | 0.615", "2.21 | 4.17 | 4.714 | 1.399", "2.63 | 4.97 | 6.747 | 2.594"]}, "host_crystal": {"primitive_cell_Å": ["0.0000 5.0511 0.0000", "-0.0077 0.0000 5.0781", "5.2654 0.0000 -0.0080"], "supercell_matrix": [[-2, 1, -1], [1, -2, -1], [-1, -2, 1]], "nearest_image_Å": 12.5, "means_over_directions_in_r²SCAN": {"optical_permittivity": 4.88, "static_permittivity": 23.6, "mean_longitudinal_optical_phonon_meV": 83}, "masses_of_one_band_and_valley_in_HSE06": {"electron": {"density_of_states": 1.8, "harmonic_mean": 1.8}, "hole": {"density_of_states": 2.5, "harmonic_mean": 1.7}}}, "notes_on_the_results": {"notes_with_values_in_HSE06_unless_they_name_another_method": ["Sc_Hf–H_i(-1) is never the lowest charge (a negative U), by at least 1.21 eV: 0 and -2 are equal at 4.23 eV from the valence band's edge.", "In r²SCAN the level lies outside the gap, so one of the two charges would give up its carrier to a band.", "With no defect, this host traps electrons in HSE06, and this level is little deeper than that, if at all. "]}, "run_times": ["HSE06 relaxation and search for lower electronic states in our DFT code, 3 runs (145 atoms): 30 to 41 s each on one H100.", "HSE06 in our DFT code: both charges' relaxations, the points of both curves, and the searches for lower electronic states (145 atoms): 207 s on one H100.", "HSE06 relaxation of the perfect supercell, and band edges in the primitive cell, in our DFT code (144 atoms): 24 s on one H200.", "HSE06 electron–phonon couplings with the band edges in our DFT code (145 atoms): 105 s on one H100.", "DD-r²SCAN in our DFT code: both charges' relaxations, the points of both curves, and the searches for lower electronic states (145 atoms): 293 s on one H100.", "DD-r²SCAN relaxation of the perfect supercell, and band edges in the primitive cell, in our DFT code (144 atoms): 24 s on one H200.", "HISS in our DFT code: both charges' relaxations, the points of both curves, and the searches for lower electronic states (145 atoms): 285 s on one H100.", "HISS relaxation of the perfect supercell, and band edges in the primitive cell, in our DFT code (144 atoms): 34 s on one H200.", "r²SCAN in our DFT code: both charges' relaxations, the points of both curves, and the searches for lower electronic states (145 atoms): 1,027 s on 32 vCPUs (AMD EPYC 9755).", "r²SCAN relaxation of the perfect supercell, and band edges in the primitive cell, in our DFT code (144 atoms): 17 s on 32 vCPUs (AMD EPYC)."]}